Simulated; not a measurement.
{"material": "amorphous Hf₇₄La₂₆ oxynitride with 27% N", "nominal_atomic_percent": {"Hf": 27.95, "La": 9.82, "N": 16.8, "O": 45.43}, "how_its_cells_were_made": "The learned potential PET-MAD-S 1.6 cooled 6 melts of about 99 atoms (starting temperature 4500 K) at 98 to 99 K/ps, with its pressure corrected to DFT's, to 45% of their starting temperature, and then to 300 K in a few ps. VASP, in r²SCAN+rVV10 without spin, then relaxed each glass's atoms and volume at 0 K. Springs kept the hot anions from pairing. So fast a quench leaves more disorder than a real glass has, and the composition may really crystallise or unmix.", "cell": "Number 2 of 6. One cell's values scatter about the glass's.", "atoms_in_the_cell": {"Hf": 28, "La": 9, "N": 17, "O": 44}, "structure": {"method": "A learned potential's quench, last relaxed in r²SCAN+rVV10 by our DFT code.", "cubic_cell_side_angstrom": 10.978, "positions_angstrom": {"Hf": [[0.13, 7.22, 8.5], [3.31, 8.51, 9.14], [9.63, 6.26, 5.13], [8.25, 5.29, 9.87], [9.35, 0.86, 5.52], [9.3, 10.61, 8.44], [5.21, 3.22, 0.35], [3.39, 1.46, 9.43], [5.01, 5.14, 8.94], [1.08, 3.14, 4.77], [6.16, 10.38, 10.89], [2.33, 4.44, 8.49], [9.59, 0.88, 2.36], [10.65, 8.54, 3.03], [5.98, 7.12, 0.43], [4.27, 3.48, 5.82], [1.36, 6.39, 0.34], [1.51, 0.15, 3.79], [6.73, 6.61, 4.26], [9.18, 8.17, 0.37], [2.1, 0.71, 7.01], [7.3, 2.87, 3.77], [1.67, 6.06, 5.58], [7.36, 4.42, 6.37], [1.56, 2.4, 1.39], [8.57, 2.19, 10.82], [0.26, 9.3, 6.16], [3.88, 8.69, 5.61]], "La": [[7.3, 9.63, 3.14], [6.49, 1.35, 7.6], [3.6, 8.89, 2.14], [4.47, 1.23, 3.07], [6.99, 8.31, 7.48], [10.41, 3.13, 8.1], [3.97, 5.18, 2.79], [9.82, 4.88, 2.06], [0.95, 10.32, 0.12]], "N": [[0.33, 1.93, 3.18], [3.9, 3.55, 9.65], [2.48, 0.62, 2.05], [10.7, 7.14, 1.37], [8.61, 7.43, 3.73], [4.73, 8.7, 10.68], [10.96, 0.16, 7.27], [2.81, 10.54, 8.76], [10.49, 10.35, 4.52], [2.82, 4.36, 4.6], [1.41, 8.08, 10.0], [8.09, 0.91, 3.83], [8.76, 1.55, 8.89], [5.82, 4.78, 4.85], [1.42, 9.34, 2.58], [9.49, 9.78, 1.87], [2.42, 1.61, 5.14]], "O": [[5.19, 5.26, 0.29], [1.78, 2.4, 8.26], [4.1, 1.65, 7.4], [7.67, 0.64, 0.69], [5.53, 2.11, 4.94], [2.15, 9.96, 5.77], [10.66, 6.07, 6.85], [8.1, 10.69, 6.66], [0.26, 7.61, 4.86], [9.59, 4.04, 10.61], [3.41, 6.28, 9.27], [9.87, 9.62, 10.08], [6.98, 3.57, 10.31], [4.63, 8.49, 7.48], [5.7, 7.11, 2.5], [1.8, 1.53, 10.62], [5.9, 3.78, 7.52], [5.98, 8.22, 5.18], [3.49, 3.12, 1.55], [2.92, 6.73, 1.44], [7.91, 2.53, 5.99], [7.96, 6.29, 0.69], [8.61, 2.84, 2.08], [10.48, 2.52, 5.87], [0.8, 5.4, 9.39], [5.15, 1.22, 10.47], [5.51, 10.44, 1.86], [1.03, 4.47, 1.23], [3.79, 5.02, 7.19], [7.08, 10.15, 9.01], [9.82, 8.62, 7.46], [8.44, 4.62, 4.35], [0.2, 5.13, 4.29], [1.36, 4.3, 6.71], [3.16, 7.18, 4.6], [7.79, 6.43, 6.17], [4.2, 10.01, 4.2], [1.73, 7.67, 7.11], [7.26, 8.77, 0.67], [8.55, 4.6, 8.01], [6.53, 6.51, 9.29], [9.38, 6.98, 9.58], [5.94, 3.1, 2.28], [10.41, 1.47, 0.57]]}}, "density": {"method": "The volume that VASP's r²SCAN+rVV10 gave after the learned potential's quench.", "known_error": "It was 4% from the measured density (root mean square) in 45 oxide glasses and dense films.", "g_per_cm3": 9.02}, "thermal_conductivity": {"method": "Calculated by the harmonic theory of Allen and Feldman, in r²SCAN+rVV10 without spin, by our plane-wave PAW DFT code. That relaxed the cell's atoms again at its volume, to 0.003 eV/Å, and found its force constants by perturbation theory, at 500 eV and Γ. They were interpolated to 4×4×4 wavevectors, with the long-ranged forces of the Born charges. A mode's diffusivity sums its couplings to the others by the heat flux, and we gave that sum's delta function a Gaussian's standard deviation of 1 meV, which is four spacings of the lower half of the modes. The modes have Bose–Einstein statistics, and the structure is frozen at every temperature. Anharmonicity, the long free paths of sound waves, any electrons' heat and a film's interfaces are left out.", "known_error": "It usually reads low, and it failed its check on films. For about 55 bulk oxide glasses at room temperature, it gave a median 0.8 of the measured value, and 0.65 to 1.1 for eight in ten. About a quarter of those were measured as diffusivities, which we multiplied by our own heat capacities. For 19 oxide and nitride films the median was 0.8 too, but that range was 0.5 to 1.6, and it predicted the changes between one laboratory's films no better than assuming none. In–Zn and In–Ga–Zn oxides read 0.45 to 0.75, and no oxide of Hf or Zr could be checked. Other temperatures are nearly unchecked, and the cold values can be much lower still, as Si₃N₄'s was at 100 K.", "cautions": ["Some of these results are doubtful; see the notes after them."], "at_300_k_w_per_m_k": 0.815, "along_x_y_and_z_at_300_k_w_per_m_k": [0.815, 0.845, 0.786], "by_temperature_w_per_m_k": {"100 K": 0.43, "150 K": 0.577, "200 K": 0.685, "250 K": 0.762, "300 K": 0.815, "400 K": 0.881, "500 K": 0.917, "600 K": 0.939}, "notes_on_the_results": {"cautions": ["In this cell, some interpolated modes away from Γ are imaginary, and are left out."]}}, "dielectric_response": {"method": "Perturbation theory in r²SCAN+rVV10 by our DFT code, on a shifted 2×2×2 mesh, with the ions' part from the harmonic modes at Γ. One soft mode can dominate that part in a cell.", "known_error": "These weren't themselves checked against measurements. In 356 oxide cells both constants were a median 2% above those of a method in VASP, whose static constant erred by about 25% against measured oxides. That one was 1.6 to 1.8 times too high for five of nine films with much La or Zr, and only 0.4 to 0.6 of the four highest measured constants, those of Nb₂O₅, SrTa₂O₆, LaLuO₃ and a bismuth borate.", "electronic_dielectric_constant": 5.4, "static_dielectric_constant": 33.9, "mean_born_charges_e": {"Hf": 4.93, "La": 4.27, "N": -3.36, "O": -2.71}}, "run_times": ["r²SCAN+rVV10 relaxation, perturbation theory with a field and Allen–Feldman sums in our DFT code (98 atoms): 1,077 s on 16 vCPUs (AMD EPYC)."]}